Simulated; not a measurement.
{"material": "monolayer WSSe (S side down) on AuAl₂(111)", "family": "contacts to monolayer semiconductors", "design": {"channel": "S-down-WSSe", "contact": "AuAl2", "face": null}, "system": "monolayer WSSe (S side down) on AuAl₂(111)", "channel": "WSSe (S side down)", "contact": "AuAl₂", "contact_structure": "fluorite", "contact_face": "(111)", "method": "One unstrained sheet on a slab of the contact, relaxed in r²SCAN+rVV10 by our DFT code, with 0.1 eV of Gaussian smearing, from a structure that the learned potential PET-MAD had chosen and relaxed. The free sheet's HSE06 band edges, with spin–orbit shifts from r²SCAN in VASP, are placed by the electrostatic potential at the sheet's innermost atoms. The values are the cells' weighted mean.", "check_against_measurements": {"summary": "Against published spectra of 18 monolayers on clean conductors (such as those of Bruix et al.), hole barriers were 0.20 eV off (root mean square, and 0.64 at worst), and the change from one channel to another 0.13 eV off, while three monolayer transistors' electron barriers (Xing et al. and Liu et al.) were 0.16 to 0.63 eV under the calculated ones. The change from one contact to another is much less sure: in those spectra it was 0.23 eV off, no better than predicting no change (0.20), and in devices, mostly of thicker flakes that were calculated as one sheet, it was 0.34 eV off against 0.42, a gain that rests on one laboratory's series, with only 5 of 14 large calculated changes measured at half their size or more. One more measured contact gave no result, as its relaxation didn't settle. A later comparison, with one spectrum each of MoSSe, WSSe, PtTe₂, phosphorene, arsenene and PbI₂ (such as that of Sakano et al.), was worse: their hole barriers were 0.38 eV off (0.73 for phosphorene), and a change of channel 0.41 eV, against 0.73 for predicting none. Beyond those, only the dichalcogenides of Mo and W, PtSe₂, InSe and GaSe were compared. The other properties, the metallic compounds and most of the other contacts weren't.", "properties": {"electron barrier": {"bar": "missed, with an error of 0.23 eV in a change of contact in spectra, against 0.20 for predicting no change, though it met the bar in devices and, over all the spectra, for a change of channel", "least_change_taken_as_resolved": "0.45 eV"}, "hole barrier": {"bar": "missed, with an error of 0.23 eV in a change of contact in spectra, against 0.20 for predicting no change, though it met the bar in devices and, over all the spectra, for a change of channel", "least_change_taken_as_resolved": "0.45 eV"}}, "failed": {"a barrier's change between two contacts, against spectra": "an error in a change of 0.23 eV, against a bar of 0.40 and 0.20 for predicting no change, though it beat that against devices"}}, "limits": "This is an ideal, clean and static contact to an undoped sheet, unlike a metal that is evaporated straight onto one. The free sheet's edges are moved rigidly, which leaves out the contact's screening of the gap and the mixing of their states. Barriers read from transistors can be far lower. Only pure Fe, Co and Ni have spin, and no charge density wave is looked for, though a contact's free top layer can relax into one. The sheet can shift one thin slab's work function by up to about 0.3 eV.", "notes": ["its edges are moved with the potential at its middle, so once carriers enter a band that lies on one side, the barriers can be off by about 0.3 eV"], "definitions": "The electron barrier is the sheet's conduction edge less the Fermi level, and the hole barrier the Fermi level less its valence edge. The spacing is between the two facing planes of atoms. The work of separation parts the two without letting either relax.", "free_sheet": {"structure": "Janus 2H", "lattice_A": [3.233, 3.233], "ionisation_energy_eV": 5.964, "electron_affinity_eV": 4.034}, "values": {"electron_barrier_eV": 0.447, "hole_barrier_eV": 1.483, "work_function_of_slab_underside_eV": 4.437, "vacuum_level_change_on_adding_sheet_eV": -0.611, "rigid_work_of_separation_J_per_m2": 0.583, "spacing_between_outer_planes_A": 2.525}, "cells": [{"contact_thickness": "9 planes", "contact_strains": [0.0087, 0.0087], "area_A2": 63.36, "weight": 0.5, "values": {"electron_barrier_eV": 0.398, "hole_barrier_eV": 1.532, "work_function_of_slab_underside_eV": 4.357, "vacuum_level_change_on_adding_sheet_eV": -0.58, "rigid_work_of_separation_J_per_m2": 0.614, "spacing_between_outer_planes_A": 2.504}, "largest_force_eV_per_A": 0.028, "structure_from_learned_potential": {"cell_A": [[-1.616, 8.4, 0.0], [-6.466, -5.6, 0.0], [0.0, 0.0, 27.926]], "symbols": ["W", "S", "Se", "W", "S", "Se", "W", "S", "Se", "W", "S", "Se", "W", "S", "Se", "W", "S", "Se", "W", "S", "Se", "Al", "Al", "Al", "Al", "Au", "Au", "Au", "Au", "Al", "Al", "Al", "Al", "Al", "Al", "Al", "Al", "Au", "Au", "Au", "Au", "Al", "Al", "Al", "Al", "Al", "Al", "Al", "Al", "Au", "Au", "Au", "Au", "Al", "Al", "Al", "Al"], "positions_A": [[-6.465, 4.634, 19.178], [-6.437, 6.498, 17.658], [-6.447, 6.501, 20.892], [-8.052, 7.449, 19.203], [-8.076, 9.305, 17.695], [-8.077, 9.305, 20.926], [-4.845, 7.447, 19.178], [-4.902, 9.334, 17.631], [-4.829, 9.322, 20.868], [-6.482, 10.257, 19.205], [-6.464, 12.124, 17.658], [-6.463, 12.119, 20.895], [-1.616, 7.412, 19.204], [-1.606, 9.242, 17.632], [-1.632, 9.31, 20.867], [-3.229, 10.24, 19.135], [-3.176, 12.143, 17.631], [-3.22, 12.085, 20.867], [-4.839, 13.037, 19.179], [-4.859, 14.89, 17.659], [-4.854, 14.896, 20.893], [-0.88, 4.141, 15.213], [-3.966, 1.368, 15.215], [-0.02, 0.082, 15.215], [-3.241, -2.8, 15.195], [-2.391, -0.49, 14.441], [-5.668, -3.227, 14.44], [-3.276, 3.707, 14.441], [-6.471, 0.93, 14.568], [-1.625, 1.864, 13.664], [-4.846, -0.904, 13.694], [-2.407, 6.041, 13.695], [-5.697, 3.256, 13.695], [-6.466, 0.933, 11.876], [-3.233, 3.733, 11.876], [-5.658, -3.266, 11.876], [-2.425, -0.467, 11.876], [-1.616, 1.867, 11.076], [-4.85, -0.933, 11.076], [-2.425, 6.066, 11.076], [-5.658, 3.266, 11.076], [-0.808, 4.2, 10.189], [-4.041, 1.4, 10.189], [0.0, 0.0, 10.189], [-3.233, -2.8, 10.189], [-5.658, 3.266, 8.475], [-2.425, 6.066, 8.475], [-4.85, -0.933, 8.475], [-1.616, 1.867, 8.475], [-0.808, 4.2, 7.569], [-4.041, 1.4, 7.569], [0.0, 0.0, 7.569], [-3.233, -2.8, 7.569], [-6.466, 0.933, 7.0], [-3.233, 3.733, 7.0], [-5.658, -3.266, 7.0], [-2.425, -0.467, 7.0]]}, "structure_after_dft": {"cell_A": [[-1.616, 8.4, 0.0], [-6.466, -5.6, 0.0], [0.0, 0.0, 27.926]], "symbols": ["W", "S", "Se", "W", "S", "Se", "W", "S", "Se", "W", "S", "Se", "W", "S", "Se", "W", "S", "Se", "W", "S", "Se", "Al", "Al", "Al", "Al", "Au", "Au", "Au", "Au", "Al", "Al", "Al", "Al", "Al", "Al", "Al", "Al", "Au", "Au", "Au", "Au", "Al", "Al", "Al", "Al", "Al", "Al", "Al", "Al", "Au", "Au", "Au", "Au", "Al", "Al", "Al", "Al"], "positions_A": [[-6.467, 4.643, 19.185], [-6.444, 6.513, 17.652], [-6.447, 6.508, 20.897], [-8.058, 7.47, 19.213], [-8.077, 9.313, 17.685], [-8.078, 9.313, 20.94], [-4.843, 7.454, 19.185], [-4.899, 9.334, 17.624], [-4.832, 9.328, 20.873], [-6.491, 10.25, 19.214], [-6.469, 12.125, 17.653], [-6.463, 12.127, 20.898], [-1.6, 7.418, 19.212], [-1.602, 9.255, 17.624], [-1.63, 9.315, 20.872], [-3.228, 10.246, 19.14], [-3.182, 12.151, 17.624], [-3.22, 12.096, 20.872], [-4.839, 13.042, 19.185], [-4.852, 14.898, 17.652], [-4.856, 14.904, 20.898], [-0.862, 4.152, 15.164], [-3.985, 1.369, 15.162], [-0.012, 0.056, 15.162], [-3.234, -2.804, 15.075], [-2.396, -0.485, 14.404], [-5.665, -3.241, 14.406], [-3.262, 3.706, 14.405], [-6.469, 0.926, 14.516], [-1.619, 1.861, 13.697], [-4.847, -0.907, 13.716], [-2.401, 6.038, 13.716], [-5.692, 3.247, 13.716], [-6.466, 0.933, 11.853], [-3.233, 3.733, 11.853], [-5.658, -3.266, 11.853], [-2.425, -0.467, 11.853], [-1.616, 1.867, 11.086], [-4.85, -0.933, 11.086], [-2.425, 6.066, 11.086], [-5.658, 3.266, 11.086], [-0.808, 4.2, 10.234], [-4.041, 1.4, 10.234], [0.0, 0.0, 10.234], [-3.233, -2.8, 10.234], [-5.658, 3.266, 8.445], [-2.425, 6.066, 8.445], [-4.85, -0.933, 8.445], [-1.616, 1.867, 8.445], [-0.808, 4.2, 7.665], [-4.041, 1.4, 7.665], [0.0, 0.0, 7.665], [-3.233, -2.8, 7.665], [-6.466, 0.933, 7.004], [-3.233, 3.733, 7.004], [-5.658, -3.266, 7.004], [-2.425, -0.467, 7.004]]}}, {"contact_thickness": "12 planes", "contact_strains": [0.0087, 0.0087], "area_A2": 63.36, "weight": 0.5, "values": {"electron_barrier_eV": 0.496, "hole_barrier_eV": 1.434, "work_function_of_slab_underside_eV": 4.517, "vacuum_level_change_on_adding_sheet_eV": -0.642, "rigid_work_of_separation_J_per_m2": 0.552, "spacing_between_outer_planes_A": 2.546}, "largest_force_eV_per_A": 0.013, "structure_from_learned_potential": {"cell_A": [[-1.616, 8.4, 0.0], [-6.466, -5.6, 0.0], [0.0, 0.0, 31.386]], "symbols": ["W", "S", "Se", "W", "S", "Se", "W", "S", "Se", "W", "S", "Se", "W", "S", "Se", "W", "S", "Se", "W", "S", "Se", "Al", "Al", "Al", "Al", "Au", "Au", "Au", "Au", "Al", "Al", "Al", "Al", "Al", "Al", "Al", "Al", "Au", "Au", "Au", "Au", "Al", "Al", "Al", "Al", "Al", "Al", "Al", "Al", "Au", "Au", "Au", "Au", "Al", "Al", "Al", "Al", "Al", "Al", "Al", "Al", "Au", "Au", "Au", "Au", "Al", "Al", "Al", "Al"], "positions_A": [[-9.696, -0.977, 22.639], [-9.717, 0.875, 21.118], [-9.711, 0.882, 24.353], [-11.318, 1.833, 22.638], [-11.374, 3.72, 21.092], [-11.302, 3.708, 24.329], [-8.088, 1.798, 22.663], [-8.078, 3.629, 21.092], [-8.105, 3.695, 24.327], [-9.701, 4.626, 22.596], [-9.648, 6.529, 21.091], [-9.692, 6.471, 24.328], [-4.872, 1.842, 22.666], [-4.854, 3.709, 21.119], [-4.853, 3.704, 24.356], [-6.471, 4.619, 22.639], [-6.444, 6.482, 21.118], [-6.453, 6.486, 24.353], [-8.058, 7.435, 22.664], [-8.083, 9.29, 21.155], [-8.085, 9.29, 24.386], [-0.883, 4.135, 18.675], [-3.967, 1.364, 18.678], [-0.021, 0.078, 18.676], [-3.24, -2.802, 18.654], [-2.392, -0.494, 17.902], [-5.668, -3.231, 17.902], [-3.279, 3.703, 17.904], [-6.472, 0.925, 18.037], [-1.626, 1.861, 17.127], [-4.848, -0.906, 17.158], [-2.406, 6.036, 17.158], [-5.699, 3.25, 17.159], [-6.466, 0.933, 15.333], [-3.233, 3.733, 15.333], [-5.658, -3.266, 15.333], [-2.425, -0.467, 15.333], [-1.616, 1.867, 14.538], [-4.85, -0.933, 14.538], [-2.425, 6.066, 14.538], [-5.658, 3.266, 14.538], [-0.808, 4.2, 13.654], [-4.041, 1.4, 13.654], [0.0, 0.0, 13.654], [-3.233, -2.8, 13.654], [-5.658, 3.266, 11.928], [-2.425, 6.066, 11.928], [-4.85, -0.933, 11.928], [-1.616, 1.867, 11.928], [-0.808, 4.2, 11.062], [-4.041, 1.4, 11.062], [0.0, 0.0, 11.062], [-3.233, -2.8, 11.062], [-6.466, 0.933, 10.202], [-3.233, 3.733, 10.202], [-5.658, -3.266, 10.202], [-2.425, -0.467, 10.202], [-3.233, -2.8, 8.472], [0.0, 0.0, 8.472], [-4.041, 1.4, 8.472], [-0.808, 4.2, 8.472], [-6.466, 0.933, 7.57], [-3.233, 3.733, 7.57], [-5.658, -3.266, 7.57], [-2.425, -0.467, 7.57], [-5.658, 3.266, 7.0], [-2.425, 6.066, 7.0], [-4.85, -0.933, 7.0], [-1.616, 1.867, 7.0]]}, "structure_after_dft": {"cell_A": [[-1.616, 8.4, 0.0], [-6.466, -5.6, 0.0], [0.0, 0.0, 31.386]], "symbols": ["W", "S", "Se", "W", "S", "Se", "W", "S", "Se", "W", "S", "Se", "W", "S", "Se", "W", "S", "Se", "W", "S", "Se", "Al", "Al", "Al", "Al", "Au", "Au", "Au", "Au", "Al", "Al", "Al", "Al", "Al", "Al", "Al", "Al", "Au", "Au", "Au", "Au", "Al", "Al", "Al", "Al", "Al", "Al", "Al", "Al", "Au", "Au", "Au", "Au", "Al", "Al", "Al", "Al", "Al", "Al", "Al", "Al", "Au", "Au", "Au", "Au", "Al", "Al", "Al", "Al"], "positions_A": [[-9.695, -0.967, 22.689], [-9.704, 0.89, 21.156], [-9.71, 0.894, 24.401], [-11.314, 1.843, 22.689], [-11.368, 3.723, 21.128], [-11.303, 3.718, 24.375], [-8.073, 1.809, 22.716], [-8.073, 3.65, 21.128], [-8.102, 3.707, 24.374], [-9.7, 4.638, 22.644], [-9.658, 6.54, 21.128], [-9.693, 6.486, 24.375], [-4.879, 1.842, 22.717], [-4.86, 3.713, 21.158], [-4.854, 3.718, 24.401], [-6.472, 4.636, 22.689], [-6.452, 6.507, 21.157], [-6.452, 6.5, 24.401], [-8.063, 7.46, 22.717], [-8.082, 9.304, 21.191], [-8.083, 9.303, 24.443], [-0.859, 4.155, 18.629], [-3.984, 1.37, 18.629], [-0.008, 0.056, 18.633], [-3.233, -2.805, 18.524], [-2.396, -0.482, 17.861], [-5.664, -3.243, 17.861], [-3.256, 3.708, 17.861], [-6.466, 0.928, 17.958], [-1.617, 1.861, 17.117], [-4.848, -0.909, 17.134], [-2.4, 6.046, 17.135], [-5.685, 3.248, 17.135], [-6.466, 0.933, 15.308], [-3.233, 3.733, 15.308], [-5.658, -3.266, 15.308], [-2.425, -0.467, 15.308], [-1.616, 1.867, 14.5], [-4.85, -0.933, 14.5], [-2.425, 6.066, 14.5], [-5.658, 3.266, 14.5], [-0.808, 4.2, 13.665], [-4.041, 1.4, 13.665], [0.0, 0.0, 13.665], [-3.233, -2.8, 13.665], [-5.658, 3.266, 11.887], [-2.425, 6.066, 11.887], [-4.85, -0.933, 11.887], [-1.616, 1.867, 11.887], [-0.808, 4.2, 11.072], [-4.041, 1.4, 11.072], [0.0, 0.0, 11.072], [-3.233, -2.8, 11.072], [-6.466, 0.933, 10.215], [-3.233, 3.733, 10.215], [-5.658, -3.266, 10.215], [-2.425, -0.467, 10.215], [-3.233, -2.8, 8.449], [0.0, 0.0, 8.449], [-4.041, 1.4, 8.449], [-0.808, 4.2, 8.449], [-6.466, 0.933, 7.629], [-3.233, 3.733, 7.629], [-5.658, -3.266, 7.629], [-2.425, -0.467, 7.629], [-5.658, 3.266, 6.961], [-2.425, 6.066, 6.961], [-4.85, -0.933, 6.961], [-1.616, 1.867, 6.961]]}}], "notes_on_the_results": {"notes": ["the sheet is polar, so its ionisation energy and affinity are those of the side that faces the contact; on the free sheet's far side the vacuum level differs from that side's by −0.71 eV, in r²SCAN"]}, "run_times": ["starting structure from the learned potential PET-MAD, 2 runs (57 to 69 atoms): 49 to 51 s each on 16 vCPUs (AMD EPYC).", "r²SCAN+rVV10 relaxation in our DFT code, 2 runs (57 to 69 atoms): 186 to 307 s each on 16 vCPUs (AMD EPYC).", "r²SCAN+rVV10 single point in our DFT code (57 atoms): 105 s on 16 vCPUs (AMD EPYC).", "r²SCAN+rVV10 single points on the whole and its two parts in our DFT code, 2 runs (57 to 69 atoms): 117 to 143 s each on 16 vCPUs (AMD EPYC).", "r²SCAN+rVV10 single point in our DFT code (69 atoms): 189 s on 60 vCPUs (AMD EPYC)."]}